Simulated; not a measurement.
{"formula": "Ba2NiWO6", "space_group": "Fm-3m", "property": "sound speeds, the Debye temperature, and rough estimates of the thermal conductivity", "method": {"name": "Christoffel's equation for sound, starting from the crystal as relaxed in revPBE+D3", "program": "dft", "run_in": "revPBE+D3", "by_quantity": ["Debye temperature, longitudinal speed of sound, transverse speed of sound: revPBE+D3, from the elastic constants"], "in_general": "The elastic constants, from strained cells in the ground state's own method, give the speeds and the Debye temperature. Cahill's model gives the conductivity of a glass, and Slack's formula a rough one for the crystal, with no scattering calculated and the anharmonicity guessed from Poisson's ratio. In our test on 51 measured crystals, with r²SCAN's elastic constants, Slack's was typically off by a factor of 2.6, either way. The ground state's own program gives the stresses. Our own scripts fit the elastic constants to them, and apply the published formulas."}, "structure": {"cell": {"a": 8.082}, "sites": [["Ba", "8c", 0.25, 0.25, 0.25], ["Ni", "4a", 0, 0, 0], ["W", "4b", 0.5, 0.5, 0.5], ["O", "24e", 0.2601, 0, 0]], "relaxed_in": "revPBE+D3", "starting_structure": "a measured one from the Crystallography Open Database"}, "values": {"longitudinal_sound_speed_of_a_polycrystal_in_km/s": 5.38, "shear_sound_speed_of_a_polycrystal_in_km/s": 3.0, "Debye_mean_of_the_sound_speeds_in_km/s": 3.33, "highest_sound_speed_in_any_direction_in_km/s": 5.59, "lowest_sound_speed_in_any_direction_in_km/s": 2.64, "acoustic_impedance_of_a_polycrystal_in_MRayl": 41.5, "Debye_temperature_from_the_elastic_constants_in_K": 420, "least_lattice_thermal_conductivity_at_300_K_by_Cahill's_model_in_W/(m_K)": 1.0, "lattice_thermal_conductivity_at_300_K_by_Slack's_formula_in_W/(m_K)": 9.2}, "notes_on_the_results": {"notes": ["Sound, from the elastic constants by the DFT code's revPBE+D3: in a polycrystal 5.38 km/s lengthwise and 3.00 in shear, from a bulk modulus of 131 GPa, a shear modulus of 69.5 GPa and a density of 7.71 g/cm³. Its acoustic impedance is 41.5 MRayl.", "The three waves' speeds in km/s are 5.12, 3.27 and 3.27 along a. Over all directions they range from 2.64 to 5.59.", "Debye temperature: 420 K, from a mean speed of 3.33 km/s, which is over the single crystal's directions and weights the slowest waves most.", "Cahill's model gives 1.00 W/(m K) at 300 K for the conductivity that its lattice would have as a glass, which is roughly the least that it could have.", "Slack's formula gives 9.2 W/(m K) at 300 K, for 10 atoms in the primitive cell and a Grüneisen parameter of 1.62, which is only guessed from Poisson's ratio, 0.27. No scattering of phonons was calculated."]}, "run_times": {"this_calculation": ["revPBE+D3 relaxation in a fixed cell for the elastic constants, 5 runs (20 atoms, 108 k-points, spin-polarised): from 8 s (3 steps) to 21 s (4 steps) on 16 vCPUs (AMD EPYC), summing to 83 s."]}}